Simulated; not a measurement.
{"formula": "BaLa4Cr4TiO15", "space_group": "C2/c", "property": "relaxed structure and formation energy", "method": {"name": "r²SCAN+U (U = 1 eV on Cr and 1.4 eV on Ti)", "program": "dft", "known_error": "On oxides and halides with a U in our tests, it missed measured formation enthalpies by 0.03 eV per atom and volumes by 1% on average. Its competing phases and elements may have used any of our builds. Put on one zero, their energies agreed within 0.13 meV per atom in nine of ten, but about one magnetic run in fifty ended in another state."}, "notes": ["A learned potential took the relaxation's first steps, and DFT finished it. No distortion of lower symmetry was looked for, except any that an order of spins or orbitals brings, so the crystal may be unstable against one.", "The hull is built from a list of measured and predicted phases of these elements, in the same method. Most of those were relaxed by a learned potential and then loosely by DFT, which in a few left the potential's cell as it was.", "The energies of the metals with a U, and of O₂, F₂ and Cl₂, each have a shift that is fitted to measured formation enthalpies.", "A label such as La1 counts that element's sites, in the structure's order.", "The formation energy is relative to bcc Ba, double hcp La, Cr's fitted energy, Ti's fitted energy and O₂'s fitted energy.", "In our tests on oxides, the gap in r²SCAN with a U missed measured ones by 0.5 eV on average, and was about as often too wide as too narrow.", "r²SCAN+U can choose the wrong magnetic order, or give one to a crystal that really has none."], "structure": {"cell": {"a": 9.548, "b": 27.598, "c": 5.518, "beta": 124.76}, "sites": [["Ba", "4e", 0, 0.2497, 0.25], ["La", "4e", 0, 0.0502, 0.25], ["La", "4e", 0, 0.4494, 0.25], ["La", "4e", 0, 0.6481, 0.25], ["La", "4e", 0, 0.8509, 0.25], ["Cr", "8f", 0.2494, 0.4507, 0.9994], ["Cr", "8f", 0.2487, 0.1487, 0.4943], ["Ti", "4c", 0.25, 0.25, 0], ["O", "4e", 0, 0.1516, 0.25], ["O", "4e", 0, 0.3596, 0.25], ["O", "4e", 0, 0.5592, 0.25], ["O", "4e", 0, 0.7564, 0.25], ["O", "4e", 0, 0.9593, 0.25], ["O", "8f", 0.2277, 0.4916, 0.6858], ["O", "8f", 0.2307, 0.1069, 0.1882], ["O", "8f", 0.2324, 0.0915, 0.6934], ["O", "8f", 0.2366, 0.297, 0.7284], ["O", "8f", 0.2366, 0.3071, 0.2041]], "relaxed_in": "r²SCAN+U (U = 1 eV on Cr and 1.4 eV on Ti)", "before_relaxation": {"source": "a calculated one from the Materials Project", "space_group": "C2/c", "cell": {"a": 9.619, "b": 28.013, "c": 5.581, "beta": 124.6}, "sites": [["Ba", "4e", 0, 0.2488, 0.25], ["La", "4e", 0, 0.0514, 0.25], ["La", "4e", 0, 0.4501, 0.25], ["La", "4e", 0, 0.6489, 0.25], ["La", "4e", 0, 0.8511, 0.25], ["Cr", "8f", 0.249, 0.4509, 0.9993], ["Cr", "8f", 0.2496, 0.1485, 0.4956], ["Ti", "4c", 0.25, 0.25, 0], ["O", "4e", 0, 0.1541, 0.25], ["O", "4e", 0, 0.3632, 0.25], ["O", "4e", 0, 0.5642, 0.25], ["O", "4e", 0, 0.7592, 0.25], ["O", "4e", 0, 0.9646, 0.25], ["O", "8f", 0.2125, 0.4925, 0.6759], ["O", "8f", 0.2179, 0.1059, 0.1784], ["O", "8f", 0.2219, 0.0919, 0.686], ["O", "8f", 0.2289, 0.2978, 0.7269], ["O", "8f", 0.2295, 0.306, 0.2008]]}}, "values": {"formation_energy_eV_per_atom": -3.229, "energy_above_hull_meV_per_atom": 12, "band_gap_eV": 2.25, "density_g_per_cm3": 6.61, "volume_Å3_per_atom": 11.95, "magnetic_order": "antiferromagnetic", "kind_of_order_is_decided_in_this_method": true, "net_moment_μB_per_formula_unit": 0.0, "dimensions_of_bonding": 3, "is_polar": false, "nearest_neighbours_Å": {"Ti–O": 1.93, "Cr–O": 1.95, "La–O": 2.43, "Ba–O": 2.64}, "neighbours": {"Ba": "12 O at 2.64 to 3.04 Å [BaO₁₂ cuboctahedron]", "La1": "10 O at 2.45 to 2.88 Å [2 more O at 3.14 Å]", "La2, La3 and La4": "12 O at 2.43 to 3.09 Å [distorted LaO₁₂ cuboctahedron]", "Cr1 and Cr2": "6 O at 1.95 to 2.00 Å [CrO₆ octahedron, angles 85 to 93°]", "Ti": "6 O (2 at 1.93, 2 at 1.97 and 2 at 1.98 Å) [TiO₆ octahedron, angles 85 to 95°]", "O1": "2 Cr at 1.95 Å (175° apart), 1 Ba at 2.71 Å and 3 La (2 at 2.76 and 1 at 2.80 Å)", "O2": "2 Cr at 1.98 Å (167° apart), 3 La (1 at 2.48 and 2 at 2.77 Å) and 1 Ba at 3.03 Å", "O3": "2 Cr at 1.98 Å (164° apart) and 4 La (1 at 2.45, 2 at 2.77 and 1 at 3.03 Å)", "O4": "2 Ti at 1.97 Å (170° apart), 2 La at 2.61 and 2.99 Å and 2 Ba at 2.76 Å", "O5 and O8": "2 Cr at 1.98 Å (161 to 166° apart) and 4 La at 2.45 to 3.07 Å", "O6 and O7": "2 Cr at 1.96 to 1.97 Å (158 to 160° apart) and 3 La at 2.43 to 2.89 Å", "O9 and O10": "1 Ti at 1.93 to 1.98 Å, 1 Cr at 1.99 to 2.00 Å (Ti–O–Cr 164 to 171°), 2 Ba at 2.64 to 3.04 Å and 2 La at 2.54 to 2.93 Å"}, "shortest_distances_of_other_pairs_Å": {"La–Cr": 3.34, "Ba–Ti": 3.37, "Ba–Cr": 3.4, "La–Ti": 3.41, "La–La": 3.85, "Cr–Cr": 3.87, "Cr–Ti": 3.91, "Ba–La": 3.91, "Ti–Ti": 3.92, "Ba–Ba": 3.92}, "lowest_mixture_of_other_formulas": [{"formula": "LaCrO3", "space_group": "Pnma", "share_of_atoms": 0.8, "formation_energy_eV_per_atom": -3.199, "structure_is_from": "the Materials Project"}, {"formula": "BaTiO3", "space_group": "R3m", "share_of_atoms": 0.2, "formation_energy_eV_per_atom": -3.412, "structure_is_from": "the Materials Project"}], "energy_above_that_mixture_meV_per_atom": 12}, "notes_on_the_results": {"notes": ["Through its 12 O, Ba shares faces with 2 Ba, 4 La, 4 Cr and 4 Ti, and corners with 2 Ba and 10 La. Through its 10 O, La1 shares faces with 4 La and 4 Cr, edges with 2 La and 4 Cr, and corners with 1 Ba and 9 La. Through its 12 O, La2 shares faces with 6 La and 8 Cr, and corners with 1 Ba and 9 La. Through their 12 O, La3 and La4 each share faces with 2 Ba, 4 La, 6 Cr and 2 Ti, and corners with 4 Ba and 8 La. Through its 6 O, Cr1 shares faces with 6 La, edges with 2 La, and corners with 6 Cr (Cr–O–Cr 158 to 166°). Through its 6 O, Cr2 shares faces with 2 Ba and 6 La, and corners with 4 Cr (Cr–O–Cr 160 to 175°) and 2 Ti. Through its 6 O, Ti shares faces with 4 Ba and 4 La, and corners with 4 Cr and 2 Ti (Ti–O–Ti 170°).", "No other structure of this formula was found to lie lower.", "Occupations of the d shells' natural orbitals, out of 1 for each spin, with U = 1 eV on Cr and 1.4 eV on Ti: Cr1, majority 0.98 × 3, 0.30 × 2 and minority 0.24 × 2, 0.11 × 3; Cr2, majority 0.98 × 3, 0.30 × 2 and minority 0.24 × 2, 0.11 × 2, 0.10; Ti, 0.29, 0.28, 0.19 × 2, 0.17 in both spins.", "Whether the band gap is direct is left open, since the calculated cell, of 100 atoms, is nearly 10 copies of a smaller one, whose bands it folds together."]}, "run_times": {"relaxation_and_ground_state": ["The learned potential PET-OMat, first guess at the structure, which DFT may not use (50 atoms): 9 s on 4 vCPUs (Intel Xeon).", "r²SCAN+U single point, 49 runs: from 33 s (50 atoms, 16 k-points, spin-polarised, light settings) to 2.5 min (100 atoms, 8 k-points, spin-polarised, light settings) on 4 vCPUs, summing to 60 min.", "r²SCAN+U single point, 5 runs (spin-polarised): from 4 s (100 atoms, 8 k-points, light settings) to 5 s (50 atoms, 60 k-points) on one H100 GPU, summing to 22 s.", "r²SCAN+U single point, 6 runs (100 atoms, spin-polarised): from 40 s (8 k-points, light settings) to 2.3 min (30 k-points) on 16 vCPUs, summing to 7.8 min.", "r²SCAN+U relaxation (50 atoms, 15 k-points, spin-polarised, 6 steps): 44 s on 16 vCPUs (AMD EPYC).", "r²SCAN+U relaxation (100 atoms, 12 k-points, spin-polarised, 5 steps): 7 s on one H100 GPU.", "r²SCAN+U single point with band energies, 2 runs (100 atoms, 30 k-points, spin-polarised): 4.5 min (bands at 20 k-points) and 5.8 min (bands at 47 k-points) on 16 vCPUs.", "Together these used 9.0 vCPU-hours and 29 s of an H100."]}}